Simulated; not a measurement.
{"formula": "SrNiSi3", "space_group": "I4mm", "property": "optical response and colour of a metal", "method": {"name": "r²SCAN", "program": "dft", "known_error": "In our tests on 21 metals, its reflectance near 633 nm missed the measured one by 4 percentage points in the median, but by 19 to 28 in copper, TiN and AuAl₂, and in an earlier test by 38 in VN."}, "notes": ["The spectrum is that of independent particles, without local fields or spin–orbit coupling. The free electrons' damping isn't calculated, but taken as 0.1 eV. The transitions between bands are smeared by 0.1 eV, and their lifetimes, which would smooth peaks and dips, are left out.", "A reflectance is a flat surface's at normal incidence, and the colour is that of its mirror reflection in daylight. They and ε are means over polarisations. The film is free-standing and has that mean ε, and the sunlight is AM1.5G. The sphere is far smaller than the wavelength, and a value for a range is a mean over photon energy. The dip is the lowest clear local minimum from 390 to 750 nm, and its place is only rough.", "The lowest plasmon is taken as the first energy at which ε₁ rises through zero with an ε₂ under 2, or under 5 if that zero is sharp. The strongest peak of energy loss can lie far higher. Over 8 eV ε₁ often grazes zero, so the plasmon can be many eV wide, and another zero could have counted. Its energy hasn't been tested against measurement."], "structure": {"cell": {"a": 4.175, "c": 9.765}, "sites": [["Sr", "2a", 0, 0, 0], ["Ni", "2a", 0, 0, 0.3543], ["Si", "2a", 0, 0, 0.5969], ["Si", "4b", 0, 0.5, 0.2492]], "relaxed_in": "r²SCAN", "starting_structure": "a calculated one from the Materials Project"}, "values": {"unscreened_plasma_energy_of_free_electrons_eV": 4.85, "least_unscreened_plasma_energy_over_polarisations_eV": 3.74, "polarisation_of_plasmon_and_onset": "across c", "lowest_plasmon_eV": 15.67, "interband_onset_eV": null, "reflectance_percent": {"450 nm": 55, "550 nm": 48, "633 nm": 48, "650 nm": 48}, "permittivity_at_633_nm": {"ε1": 3.5, "ε2": 15}, "dip_in_reflectance": {"wavelength_nm": 580, "reflectance_percent": 47}, "interband_ε2": {"0.5 eV": 60, "0.75 eV": 38, "1 eV": 37, "1.25 eV": 25, "1.5 eV": 14, "2 eV": 15, "3 eV": 17, "5 eV": 11}, "colour_CIELAB": {"L*": 75, "a*": 2, "b*": -6, "C*": 6}, "sunlight_absorbed_by_an_opaque_piece_percent": 42, "daylight_through_a_10_nm_film_percent": 26, "width_of_hyperbolic_range_eV": 0.0, "absorption_of_a_small_sphere_in_water_um2_per_um3": {"400 to 700 nm": 13, "700 to 1350 nm": 5.8}, "mean_interband_ε2_from_800_to_2500_nm": 33}, "ground_state": {"method": "r²SCAN", "program": "dft", "energy_above_hull_meV_per_atom": 15, "magnetic_order": "none"}, "notes_on_the_results": {"notes": ["The free electrons' plasma energy is 4.85 eV (5.3 across c and 3.7 along c). The plasmon is given for light polarised across c, where the crystal conducts best. That polarisation's ε₁ first rises through zero at 2.03 eV, but with an ε₂ of 16 that is too damped to count as a plasmon. The lowest zero that is sharp, or has little loss, is the plasmon at 15.67 eV.", "Up to 8 eV, the mean ε₂ of the transitions between bands has local peaks of 21 at 2.6 eV and 11 at 5.0 eV. For light polarised across c, the ε₂ of the transitions between bands is already over 1 at 0.3 eV, the lowest energy that is looked at, so no onset is given. A clear window, in which it stays under 1 just above the plasmon, is looked for only where the plasmon lies under 5 eV.", "At 633 nm, by axis, ε is −0.73 + 15i across c and 12 + 14i along c. Depending on the polarisation, it reflects 50% across c and 42% along c, a contrast of 8 points.", "The absorption of a small sphere of it in water has no strong, clear peak between 0.5 and 5 eV, but rises to 45 μm² per μm³ by 5 eV. The sphere's plasmon needs ε₁ near −3.5 and a small ε₂.", "From 0.94 eV to 2.02 eV, ε₁ is negative for one polarisation and positive for another, and that is the widest of several such stretches. But to count as hyperbolic it has to be larger in size than ε₂ in both, and no such range is 0.05 eV wide. Within that stretch it comes nearest at 1.50 eV, where ε is −15 + 18i across c and 7.8 + 9.2i along c."]}, "run_times": {"this_property": ["r²SCAN single point with independent-particle optics (5 atoms, 864 k-points, 36 empty bands): 3.0 min on 4 vCPUs (AMD EPYC)."]}}